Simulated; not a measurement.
{"formula": "Cs2SnI6", "space_group": "Fm-3m", "property": "the band gap in LAK, TASK, mTASK or HLE17, semilocal stand-ins for a hybrid", "method": {"name": "a meta-GGA made for gaps, starting from the crystal as relaxed in r²SCAN+rVV10", "program": "VASP 6.6.1", "settings": {"functional": "LAK"}, "run_in": "LAK", "in_general": "Each meta-GGA is self-consistent on the ground state's structure and magnetic order, without spin–orbit coupling. In our tests against measured gaps, mean errors for s–p semiconductors and wide-gap insulators were: TASK +0.1 and −0.5 eV, mTASK +0.4 and +0.5, LAK −0.2 and −2.4, HLE17 −0.3 and −1.7, and r²SCAN −0.6 and −2.5. All were low for oxides with empty d shells, and TASK averaged −0.7 in oxides and fluorides. VASP gives the levels, and our own scripts find the band edges. Any check in GPAW calls Libxc through a wrapper of our own for LAK and HLE17, and makes some of its PAW files afresh."}, "structure": {"cell": {"a": 11.613}, "sites": [["Cs", "8c", 0.25, 0.25, 0.25], ["Sn", "4a", 0, 0, 0], ["I", "24e", 0.2474, 0, 0]], "relaxed_in": "r²SCAN+rVV10", "starting_structure": "a measured one from the Crystallography Open Database"}, "values": {"band_gap_in_LAK_in_eV": 0.52, "excess_of_the_least_direct_gap_over_the_band_gap_in_LAK_in_eV": 0}, "notes_on_the_results": {"notes": ["Band gap in LAK, by VASP, on the structure that r²SCAN+rVV10 gave: 0.52 eV, direct, at Γ.", "Band gap in r²SCAN+rVV10 itself, by our DFT code in the ground state: 0.26 eV, direct, at Γ."]}, "run_times": {"this_calculation": ["VASP, LAK ground state and band-edge search (9 atoms, 4×4×4 k-mesh): 1.9 min on 16 vCPUs (Intel Xeon)."]}}